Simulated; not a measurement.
{"material": "amorphous La₈₃Hf₁₇ oxide", "nominal_atomic_percent": {"Hf": 6.58, "La": 32.11, "O": 61.32}, "how_its_cells_were_made": "The learned potential PET-MAD-S 1.6 cooled 6 melts of about 100 atoms (starting temperature 3500 to 4400 K) at 83 to 260 K/ps, with its pressure corrected to DFT's, to 45% of their starting temperature, and then to 300 K in a few ps. VASP, in r²SCAN+rVV10 without spin, then relaxed each glass's atoms and volume at 0 K. Springs kept the hot anions from pairing. So fast a quench leaves more disorder than a real glass has, and the composition may really crystallise or unmix.", "cell": "Number 2 of 6. One cell's values scatter about the glass's.", "atoms_in_the_cell": {"Hf": 6, "La": 32, "O": 60}, "structure": {"method": "A learned potential's quench, last relaxed in r²SCAN+rVV10 by our DFT code.", "cubic_cell_side_angstrom": 11.588, "positions_angstrom": {"Hf": [[0.51, 1.93, 1.65], [2.51, 4.76, 3.08], [1.39, 10.72, 0.88], [8.54, 11.38, 6.75], [5.17, 8.61, 10.79], [2.69, 8.52, 5.52]], "La": [[9.04, 8.82, 9.13], [0.09, 7.22, 3.59], [2.25, 8.42, 8.93], [3.51, 5.38, 10.99], [3.07, 0.68, 3.4], [8.14, 5.26, 10.05], [5.51, 3.34, 9.01], [0.84, 3.42, 9.61], [9.57, 10.19, 1.05], [3.11, 5.24, 6.82], [9.49, 4.56, 2.81], [7.64, 7.1, 1.17], [9.41, 2.08, 11.44], [9.22, 2.93, 7.79], [11.46, 11.32, 9.33], [11.13, 6.25, 7.57], [6.13, 3.17, 1.23], [0.32, 3.16, 5.15], [5.32, 6.94, 4.18], [5.98, 7.11, 7.87], [3.5, 0.77, 10.5], [5.87, 10.74, 1.9], [11.58, 10.93, 4.99], [5.28, 3.1, 4.79], [8.51, 1.12, 3.64], [3.04, 8.12, 1.97], [6.92, 0.3, 9.73], [5.28, 10.37, 6.53], [8.09, 5.68, 5.86], [11.54, 6.92, 11.42], [8.44, 8.76, 4.37], [2.98, 1.33, 7.06]], "O": [[10.17, 6.6, 1.91], [9.86, 10.48, 3.51], [4.5, 4.52, 2.65], [9.35, 8.04, 11.37], [7.46, 10.95, 5.13], [5.3, 1.31, 2.68], [4.47, 0.67, 5.36], [1.87, 2.82, 2.75], [0.41, 4.95, 3.68], [10.55, 1.83, 9.33], [11.25, 0.25, 0.34], [7.71, 9.21, 2.14], [1.48, 5.93, 9.75], [2.03, 5.95, 1.39], [3.32, 7.86, 11.05], [6.78, 8.01, 5.76], [8.75, 6.87, 7.95], [5.85, 4.78, 11.13], [5.58, 10.48, 11.21], [11.41, 8.24, 9.29], [0.84, 0.06, 2.71], [5.56, 1.76, 11.08], [4.69, 8.87, 8.86], [4.17, 7.43, 6.4], [11.47, 3.24, 0.28], [1.63, 1.16, 8.94], [2.16, 1.12, 0.72], [1.29, 9.14, 4.21], [7.56, 3.26, 3.77], [7.6, 1.29, 7.6], [8.04, 0.54, 1.36], [4.39, 3.16, 7.03], [7.34, 4.58, 7.96], [0.97, 4.06, 7.25], [9.94, 4.35, 5.98], [6.79, 7.57, 10.27], [8.4, 4.26, 0.83], [0.67, 8.83, 1.22], [7.63, 6.48, 3.44], [10.06, 7.26, 5.21], [7.35, 10.16, 7.94], [9.09, 10.95, 10.35], [7.91, 2.78, 9.92], [1.5, 7.3, 6.74], [5.34, 8.06, 1.29], [2.76, 6.67, 4.0], [4.8, 0.45, 8.44], [9.8, 1.15, 5.75], [10.21, 10.41, 7.3], [5.71, 5.24, 5.61], [1.45, 1.07, 5.28], [10.29, 4.8, 9.34], [3.28, 10.45, 1.65], [4.45, 5.63, 8.74], [2.86, 3.87, 4.91], [3.22, 3.25, 10.08], [4.25, 9.19, 4.26], [2.7, 10.01, 6.83], [1.8, 10.39, 10.5], [10.43, 2.31, 2.84]]}}, "density": {"method": "The volume that VASP's r²SCAN+rVV10 gave after the learned potential's quench.", "known_error": "It was 4% from the measured density (root mean square) in 45 oxide glasses and dense films.", "g_per_cm3": 6.91}, "thermal_conductivity": {"method": "Calculated by the harmonic theory of Allen and Feldman, in r²SCAN+rVV10 without spin, by our plane-wave PAW DFT code. That relaxed the cell's atoms again at its volume, to 0.003 eV/Å, and found its force constants by perturbation theory, at 500 eV and Γ. They were interpolated to 4×4×4 wavevectors, with the long-ranged forces of the Born charges. A mode's diffusivity sums its couplings to the others by the heat flux, and we gave that sum's delta function a Gaussian's standard deviation of 0.82 meV, which is four spacings of the lower half of the modes. The modes have Bose–Einstein statistics, and the structure is frozen at every temperature. Anharmonicity, the long free paths of sound waves, any electrons' heat and a film's interfaces are left out.", "known_error": "It usually reads low, and it failed its check on films. For about 55 bulk oxide glasses at room temperature, it gave a median 0.8 of the measured value, and 0.65 to 1.1 for eight in ten. About a quarter of those were measured as diffusivities, which we multiplied by our own heat capacities. For 19 oxide and nitride films the median was 0.8 too, but that range was 0.5 to 1.6, and it predicted the changes between one laboratory's films no better than assuming none. In–Zn and In–Ga–Zn oxides read 0.45 to 0.75, and no oxide of Hf or Zr could be checked. Other temperatures are nearly unchecked, and the cold values can be much lower still, as Si₃N₄'s was at 100 K.", "at_300_k_w_per_m_k": 0.8, "along_x_y_and_z_at_300_k_w_per_m_k": [0.847, 0.754, 0.798], "by_temperature_w_per_m_k": {"100 K": 0.467, "150 K": 0.609, "200 K": 0.701, "250 K": 0.76, "300 K": 0.8, "400 K": 0.845, "500 K": 0.869, "600 K": 0.883}}, "dielectric_response": {"method": "Perturbation theory in r²SCAN+rVV10 by our DFT code, on a shifted 2×2×2 mesh, with the ions' part from the harmonic modes at Γ. One soft mode can dominate that part in a cell.", "known_error": "These weren't themselves checked against measurements. In 356 oxide cells both constants were a median 2% above those of a method in VASP, whose static constant erred by about 25% against measured oxides. That one was 1.6 to 1.8 times too high for five of nine films with much La or Zr, and only 0.4 to 0.6 of the four highest measured constants, those of Nb₂O₅, SrTa₂O₆, LaLuO₃ and a bismuth borate.", "electronic_dielectric_constant": 4.43, "static_dielectric_constant": 31.6, "mean_born_charges_e": {"Hf": 4.63, "La": 4.12, "O": -2.66}}, "notes_on_the_results": {"remarks": ["2 of the 6 melts showed Bragg peaks at first, and ended amorphous only when cooled again, faster."]}, "run_times": ["r²SCAN+rVV10 relaxation, perturbation theory with a field and Allen–Feldman sums in our DFT code (98 atoms): 804 s on 16 vCPUs (AMD EPYC)."]}